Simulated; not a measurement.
{"formula": "La2YSe4", "space_group": "Cmcm", "property": "orbital make-up of the electronic states", "method": {"name": "r²SCAN+rVV10, with Löwdin's projections of the states", "program": "our DFT code", "known_error": "In our tests on 61 crystals, our DFT code and VASP agreed within 0.05 eV on a centre and 1 point on a share nine times in ten, but another choice of orbitals often changes a share by 10 to 60% of itself, and typically moves a centre by 0.1 eV, or by 0.3 for an early metal's d and 0.7 for a metal's p."}, "notes": ["Our DFT code projects the states on free atoms' orbitals, made orthogonal by Löwdin's method, and our own script averages over energy, so counts and shares are approximate.", "A shell's centre is the mean energy of the middle 80% of its filled states, over all its element's atoms, and its marks are the means around their 10% and 90% points. Its count includes its share of the bonds, so a formally empty shell has one too.", "Energies are from the Fermi level, and states are counted down to −12 eV, or −17 for La 5d, Y 4d and Se 4p. A shell may have gaps between its marks, so its centre is a mean and needn't be a level. Weight in a distant band can pull a mark far out, and the centre too.", "Densities of states are of both spins, and are converged to about 5%, except beside narrow peaks and in dips. Those at the Fermi level are averaged over about 0.1 eV, so beside a steep edge they take in its tail.", "The rest of the states lies in shells that aren't named, such as most elements' outer s, or in no orbital, as between the atoms. Most metals' empty p shells aren't projected on, so their neighbours' counts and shares take in part of that weight.", "The d shells of La and Y are wide enough to take in part of the neighbours' states, so their weight in the filled states and at the Fermi level can be too high.", "The f shell of La is empty in the free atom, so its count is mixed in from other states, and its weight in the filled states and at the Fermi level depends much on the projection.", "These states are calculated without spin–orbit coupling, which would split Se 4p."], "structure": {"cell": {"a": 4.049, "b": 14.19, "c": 14.105}, "sites": [["La", "8f", 0, 0.3692, 0.0735], ["Y", "4c", 0, 0.127, 0.25], ["Se", "4a", 0, 0, 0], ["Se", "4c", 0, 0.483, 0.25], ["Se", "8f", 0, 0.2819, 0.6267]], "relaxed_in": "r²SCAN+rVV10", "starting_structure": "a calculated one from the Alexandria database"}, "values": {"filled_shells": {"La 5d": {"electrons_per_atom": 1.9, "centre_eV": null, "lower_mark_eV": null, "upper_mark_eV": -0.5}, "La 4f": {"electrons_per_atom": 0.2, "centre_eV": -3.12, "lower_mark_eV": -4.6, "upper_mark_eV": -0.6}, "Y 4d": {"electrons_per_atom": 1.7, "centre_eV": null, "lower_mark_eV": null, "upper_mark_eV": -1.7}, "Se 4p": {"electrons_per_atom": 4.6, "centre_eV": -4.01, "lower_mark_eV": -5.2, "upper_mark_eV": -2.9}}, "states_at_the_fermi_level_per_eV_per_atom": 0.41, "mean_states_per_eV_per_atom_in_ranges_from_the_fermi_level": {"−1.5 to 0 eV": 0.096, "−0.3 to 0 eV": 0.22, "0 to 0.3 eV": 0.55, "0 to 1.5 eV": 1.4}, "shares_at_the_fermi_level_percent": {"La 5d": 55, "Y 4d": 22, "La 4f": 9, "Se 4p": 7, "the rest": 7}, "states_at_the_fermi_level_per_eV_per_atom_of_its_element": {"La 5d": 0.79, "La 4f": 0.13, "Y 4d": 0.63, "Se 4p": 0.05}}, "ground_state": {"method": "r²SCAN+rVV10", "program": "our DFT code", "energy_above_hull_meV_per_atom": 108, "magnetic_order": "none"}, "notes_on_the_results": {"notes": ["Part of La 5d lies far down, among the s bands, which pull its lower mark down to −11.2 eV, and can pull its centre too, which comes out at −4.25 eV, so neither is given as a value.", "Part of Y 4d lies far down, among the s bands, which pull its lower mark down to −11.3 eV, and can pull its centre too, which comes out at −4.57 eV, so neither is given as a value.", "Within 1.5 eV of the Fermi level the density of states, per eV and atom and averaged over about 0.1 eV, is highest (5.90) at the upper end of that range. Unaveraged, it is under 0.002, as in a gap or a very light band, from about −2.38 to −1.13 eV."]}, "run_times": {"this_property": ["Our DFT code, r²SCAN+rVV10 single point with density of states (14 atoms, 243 k-points, 1,445-point k-mesh for the density of states): 2.2 min on 16 vCPUs (Intel Xeon)."]}}